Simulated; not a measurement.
{"formula": "Al4(P2S6)3", "space_group": "C2", "property": "point defect", "of": {"defect": "F on S's site", "site": ["S", "4c", 0.0773, 0.0158, 0.7556]}, "method": {"name": "r²SCAN+rVV10 supercell at one k-point, searched from several starting structures in PBEsol, corrected for its size, and set against HSE06's band edges", "program": "VASP 6.6.1, with our DFT code for the band edges and the permittivity, and pydefect 0.10.1 for the correction", "known_error": "Twenty donors' levels were 0.15 eV from measured ones on average, but the seven deeper than 0.1 eV were 0.4 off and the worst 1.4; formation energies were 0.5 eV off for Schottky and Frenkel pairs, nearly all in halides, and a like calculation of neutral oxygen vacancies was 0.8 eV off."}, "notes": ["The remaining notes are on the crystal's structure and ground state.", "The gap in r²SCAN+rVV10 is typically 20 to 30% too narrow, by our tests."], "caution": "Some of these results are doubtful; see the notes after them.", "structure": {"cell": {"a": 17.579, "b": 10.152, "c": 6.72, "beta": 106.93}, "sites": [["Al", "2a", 0, 0, 0], ["Al", "2a", 0, 0.3489, 0], ["Al", "4c", 0.1741, 0.5222, 0.0011], ["P", "4c", 0.015, 0.6827, 0.1686], ["P", "4c", 0.1462, 0.1757, 0.8327], ["P", "4c", 0.1881, 0.1874, 0.1693], ["S", "4c", 0.08, 0.8466, 0.2535], ["S", "4c", 0.0773, 0.0158, 0.7556], ["S", "4c", 0.0784, 0.1773, 0.2327], ["S", "4c", 0.0853, 0.5127, 0.2326], ["S", "4c", 0.087, 0.6712, 0.7557], ["S", "4c", 0.0859, 0.3555, 0.7675], ["S", "4c", 0.246, 0.3584, 0.2469], ["S", "4c", 0.2467, 0.1782, 0.7478], ["S", "4c", 0.2485, 0.5214, 0.7483]], "relaxed_in": "r²SCAN+rVV10", "starting_structure": "a calculated one from the Materials Project"}, "values": {"host_band_gap_eV": 3.21, "stable_charges": [1, -1], "further_charges_may_be_stable": true, "transition_levels": [{"charges": "+1/-1", "above_valence_band_eV": 1.29, "below_conduction_band_eV": 1.92}], "formation_energy_with_fermi_level_at_valence_band_top_eV": {"+1": 0.36, "0": 1.71, "-1": 2.94}, "formation_energy_with_fermi_level_in_mid_gap_eV": 1.34, "growth_for_these_energies": {"favours_the_defect": "most", "chemical_potentials_from_elements_at_0_K_eV": {"F": -4.25, "S": -0.33}, "in_equilibrium_with": ["solid PS (structure by analogy)", "solid AlF₃ from the Materials Project"]}}, "ground_state": {"method": "r²SCAN+rVV10", "program": "our DFT code", "energy_above_hull_meV_per_atom": 0, "magnetic_order": "none"}, "notes_on_the_results": {"notes": ["Charges from +1 to −1 were calculated, in a supercell of 56 atoms whose images lie 10.2 Å apart. There, at one mean-value k-point, away from Γ, VASP relaxed 13 defect structures with PBEsol, and then, with r²SCAN+rVV10, the best at each charge that the defect held. A relaxation stops, often at its first step in the second functional, once it is predicted to gain under 4 meV more in the first or 8 meV in the second, and that gain is counted. One that runs out of steps may have up to 50 meV left. The size correction (after Kumagai and Oba) uses a static permittivity of 4.6 to 11.2 by axis. Of three sites it is on the one that is lowest at a charge of +1, by 0.23 and 0.52 eV in PBEsol. Its other charges were started only there, and on another site its levels may differ. Of the nine sites that S has, only three were calculated.", "Aligned by the mean electrostatic potential, HSE06's valence-band top lies 0.43 eV below r²SCAN+rVV10's, and its conduction-band bottom 0.21 eV above r²SCAN+rVV10's, whose gap is 2.57 eV with the supercell's settings. Unless it is said below, a deep level stays put while those edges move, so its depth changes by that edge's shift.", "The level (+1/−1) takes more than one electron at once, but there the charge 0 lies 0.06 eV higher, so near that a negative U isn't shown.", "At a charge of +1, it has 1 P at 1.59 Å, where S had 1 P at 2.00 Å and 1 Al at 2.42 Å (of which 1 Al is now 3.13 Å away), and lies 0.6 Å off the site. At a charge of −1, it has 1 Al at 1.71 Å, where S had 1 P at 2.00 Å and 1 Al at 2.42 Å (of which 1 P is now 2.59 Å away), and lies 1.0 Å off the site.", "At a charge of +1 the defect can capture an electron from the conduction-band bottom, which frees 1.85 eV. Its luminescence isn't settled, since with the atoms held the charge of 0 didn't stay on the defect, so these numbers are only for information. The atoms then move, by 6.7 amu^½ Å in mass-weighted distance, and give 1.64 eV to phonons, so the emission peaks at 0.21 eV. Of that relaxation, 0.07 eV is the correction for the cell's size, mostly for the ions' polarisation beyond it. The motion and its forces are only those within the cell. By the forces that set off that motion, the phonons' mean energy is 9 meV, and so the Huang–Rhys factor is 175. That makes the band 0.29 eV wide at half its height in the cold, and 0.69 eV at 300 K. The two states' parabolas cross 0.01 eV up, which is the classical barrier to capture without light. Any error in HSE06's gap passes into these energies. This capture is at the level (+1/0), 1.35 eV above the valence-band top and 1.85 eV below the conduction-band bottom. That isn't among the levels above, since the state at a charge of 0 misses being stable by 0.06 eV where it comes nearest. In that state, with one unpaired electron and 64% of the atoms' spin on one P and one S, it has 1 Al at 1.73 Å, where S had 1 P at 2.00 Å and 1 Al at 2.42 Å (of which 1 P is now 2.51 Å away), and lies 0.8 Å off the site.", "F₂ is taken as no richer than at 1000 K and 1 bar, and all else is at 0 K. With the Fermi level less than 0.27 eV below the conduction-band bottom its energy is below zero, so it would form until it had pushed the Fermi level back.", "Only the nearest neighbours are listed, so longer bonds may be left out. HSE06 often makes so wide a gap too narrow, by a few tenths of an eV or, in the widest, by over 2 eV, so levels may lie further from one edge or both than is given, and one just inside the true gap may be missed. The edges' error also passes into the formation energies of charged states, and of those with a shallow or localised carrier."]}, "run_times": {"this_property": ["Our DFT code, r²SCAN single point (28 atoms, 24 k-points): 21 s on 4 vCPUs (AMD EPYC).", "Our DFT code, r²SCAN single point (28 atoms, 60 k-points): 12 s on 16 vCPUs (AMD EPYC).", "Our DFT code, r²SCAN single point with band energies, 3 runs (28 atoms): from 12 s (24 k-points, bands at 17 k-points) to 31 s (24 k-points, bands at 67 k-points) on 16 vCPUs (AMD EPYC), summing to 55 s.", "Our DFT code, HSE06 single point with band energies (28 atoms, 30 k-points, bands at 3 k-points): 3.5 min on 32 vCPUs (AMD EPYC).", "Our DFT code, r²SCAN DFPT Γ-point phonons, permittivity and Born charges with their ground state (28 atoms, 32 k-points, further k-points of its own for the field's response): 3.2 min on 16 vCPUs (AMD EPYC).", "pydefect, finite-size charge corrections, 13 runs: 1 to 2 s each on 4 vCPUs (AMD EPYC), summing to 25 s.", "Its runs, timed or not, include those on the perfect crystal, and any on an element, but not those behind its hull of competing phases."]}}